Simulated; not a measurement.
{"formula": "MgIn2As2", "space_group": "P6_3/mmc", "property": "electric field gradients and quadrupole couplings", "method": {"name": "r²SCAN", "program": "dft", "known_error": "In our tests on 74 crystals, 83 quadrupole couplings of various elements lay typically 10% from the measured ones, and within 25% four times in five, though small ones can be far off."}, "notes": ["Spin–orbit coupling is left out, which can move the gradients at and beside In. In our tests it moved some heavy elements' by next to nothing, and Bi's in Bi₂Se₃ by over half."], "caution": "Some of these results are doubtful; see the notes after them.", "values": {"sites": null}, "structure": {"cell": {"a": 4.067, "c": 17.339}, "sites": [["Mg", "2a", 0, 0, 0], ["In", "4f", "1/3", "2/3", 0.169], ["As", "4f", "1/3", "2/3", 0.593]], "relaxed_in": "r²SCAN", "starting_structure": "a guess, made by putting other elements into another crystal's structure, and relaxing or resizing it with learned potentials"}, "ground_state": {"method": "r²SCAN", "program": "dft", "energy_above_hull_meV_per_atom": 62, "magnetic_order": "none"}, "notes_on_the_results": {"notes": ["The gradients are for atoms at rest. Vzz is the tensor's principal value of largest size, in 10²¹ V/m², and η its asymmetry. C_Q is the size of eQVzz/h, for ⁷⁵As, which has spin 3/2 and Q = +311 mb (Stone, IAEA, INDC(NDS)-0833, 2021). None is given as a value, since a gradient at As didn't settle.", "The gradient at As didn't settle, since its Vzz of about −0.18 changes by 0.07 on a coarser mesh of k-points.", "Vzz at other sites: Mg +0.23, In −9.87.", "At another element's site that isn't called unsure, a coarser mesh of k-points may change the gradient by up to a quarter, or by 0.04 × 10²¹ V/m² where it is small."]}, "run_times": {"this_property": ["r²SCAN single point with electric field gradients, 2 runs (10 atoms): 9 s (1,024 k-points) and 13 s (2,000 k-points) on 16 vCPUs (AMD EPYC)."]}}